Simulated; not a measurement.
{"formula": "MgSiP2", "space_group": "I-42d", "property": "band gap under pressure", "method": {"name": "r²SCAN, from cells of slightly less and more volume with the shape and atoms relaxed, at 0 K", "program": "dft", "known_error": "In our tests of r²SCAN on nine mostly stiff crystals without moments, the gap's dE/d ln V was on average 1.0 eV from the measured one and its dE/dP 7 meV per GPa, though a soft crystal's error per GPa can be many times that."}, "notes": ["The remaining notes are on the crystal's structure and ground state.", "The gap in r²SCAN is typically 20 to 30% too narrow, by our tests."], "structure": {"cell": {"a": 5.721, "c": 10.195}, "sites": [["Mg", "4a", 0, 0, 0], ["Si", "4b", 0, 0, 0.5], ["P", "8d", 0.2927, 0.25, 0.125]], "relaxed_in": "r²SCAN", "starting_structure": "a calculated one from the Open Quantum Materials Database"}, "values": {"gap_slope_with_pressure_meV_per_GPa": -42.8, "gap_slope_with_log_volume_eV": 3.35, "least_direct_gap_slope_with_log_volume_eV": 3.35, "hydrostatic_bulk_modulus_GPa": 78.1}, "ground_state": {"method": "r²SCAN", "program": "dft", "energy_above_hull_meV_per_atom": 0, "band_gap_eV": 1.62, "magnetic_order": "none"}, "notes_on_the_results": {"notes": ["With 2% less and more volume (steps of 0.02 in ln V), and the shape and atoms relaxed, the pressure changes by +1.62 and −1.50 GPa, which is a bulk modulus of 78.1 GPa. Each 1% of volume changes a by 0.24% and c by 0.53%.", "The r²SCAN gap changes by −68 meV when squeezed and by +66 meV when stretched, so dE/d ln V is 3.35 eV and dE/dP is −42.8 meV per GPa.", "The gap stays direct, so the least direct gap has nearly the same slope."]}, "run_times": {"this_property": ["r²SCAN relaxation in a fixed cell, 7 runs (8 atoms, 245 k-points): from 7 s (1 step) to 45 s (3 steps) on 4 vCPUs, summing to 3.1 min.", "r²SCAN single point with band energies, 3 runs (8 atoms, 75 k-points, bands at 37 k-points): 12 to 13 s each on 4 vCPUs, summing to 37 s.", "Together these used 15 vCPU-minutes."]}}